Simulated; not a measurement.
{"material": "amorphous SiO₂/largely crystalline HfO₂ with an oxide layer of 75% Ba and 25% Ti", "family": "dipole layers between amorphous silica and largely crystalline hafnia", "design": {"dopant": "Ba", "codopant": "Ti", "share": 25}, "added_cations_1e14_per_cm2": {"Ba": 5.44, "Ti": 1.81}, "method": "Learned potentials made this structure. NEP89 quenched the two films, and PET-MAD relaxed them, and then, with every mass set to 25 u, melted the middle of the stack at 5000 K, held it at 3200 K for 4.5 ps, cooled it to 1400 K in 9 ps and then to 100 K, and relaxed it. r²SCAN at 500 eV (PAW, Γ point, dipole correction) then relaxed it for up to 12 steps, towards 0.12 eV/Å. Atoms tagged 0 stayed where the potentials put them, and those tagged 2 moved as one body. The undoped stacks' and crystalline oxides' values were calculated beforehand in the DFT code, with the same PAW files. A threshold shift is the vacuum step of a blank, which is the same stack with a layer of HfO₂, less this stack's.", "check_against_measurements": "This method missed its check: for six elements, differences between mean shifts were 0.32 V off, where 0.25 was allowed and predicting no change gives 0.44. That supports a large change's direction, and not its size. The other quantities are unchecked. No measured shift was compared for Ba. Measured with Ti alone, in other stacks: about +0.25 V for 1 nm of its oxide (Maeng et al., Applied Physics Letters 96, 082905, 2010).", "limits": "There is no silicon channel, gate metal or fixed charge, and the layer was put at the interface by hand. The potentials have no explicit long-range electrostatics. PET-MAD's energies favour large dipoles more than r²SCAN's do, so it probably exaggerates differences between layers. The slab's free faces can set its gap. The melt's height is fixed by an assumed volume for each oxide, which the added thickness mostly repeats.", "note": "This is one small glass. Its step scatters from glass to glass by 0.6 to 1.2 V, depending on the layer, so only the mean of many is a prediction. A state's shares are as the DFT code divides it among the atoms, and another division would give other shares.", "zero_of_the_shifts": "The blank only adds HfO₂ to HfO₂, which should shift nothing, yet its vacuum step lies 0.26 ± 0.05 V from that of the stack with no layer, for an unknown cause. So the zero of these shifts is unsure by about that much, and those from the blank were mostly more negative than the measured ones.", "threshold_shift_of_all_cells_V": {"mean": -1.033, "standard_error": 0.081, "cells": 127, "mean_from_the_stack_with_no_layer": -0.768}, "r2SCAN": {"vacuum_step_hafnia_less_silica_eV": 1.953, "slab_gap_eV": 2.379, "highest_filled_state_shares": {"O": 0.95, "Si": 0.0, "Hf": 0.05, "Ba": 0.0, "Ti": 0.0}, "lowest_empty_state_shares": {"O": 0.72, "Si": 0.24, "Hf": 0.0, "Ba": 0.03, "Ti": 0.01}, "threshold_shift_V": -3.649, "largest_force_left_eV_per_angstrom": 0.118, "dopants": {"Ba": {"effective_coordination_number": 6.53, "oxygen_bond_angstrom": 2.781, "share_of_its_oxygens_on_Si": 0.33, "share_of_its_oxygens_on_Hf": 0.7}, "Ti": {"effective_coordination_number": 4.14, "oxygen_bond_angstrom": 1.861, "share_of_its_oxygens_on_Si": 0.33, "share_of_its_oxygens_on_Hf": 0.67}}, "Si_O_Si_bridges": 44, "oxygens_on_one_Si": 8, "O_O_bonds": 0}, "structure_from_the_learned_potentials": {"cell_angstrom": [10.5, 10.5, 30.0], "elements": "O O O O O Si Si O O O O O O O Si O O Si O O O Si Si Si Si O O Si O O O Si O Si O O O O O O O Si O O O Si O Si O O Si Si O O Si O Si O O Si Si O O O Si O Si O O Si O Si O O O O Hf Hf O Hf Hf O O O O O O O O Hf O O Hf Hf O Hf O Hf Hf O O O Hf O Hf Hf O Hf O Hf O O O O Hf O Hf Hf O Hf O Hf O Hf O O O O O O O O O O O O O O O Hf Hf Hf O O O Ba O Ti Ba O O Ba O O O O Ba O Ba O Ti Ba", "tags": "000100001100000111100001011101001111100100100110101111101101001110011110211212212211111222212122211111211222112122121222111211122212112221212112111111111111111111", "positions_angstrom": [[8.595, 2.858, 5.463], [7.49, 2.323, 7.773], [4.572, 2.184, 8.058], [5.074, 6.475, 11.843], [8.938, 7.068, 8.714], [7.246, 3.088, 6.364], [4.482, 1.883, 6.468], [7.182, 4.684, 6.647], [7.546, 3.247, 12.123], [4.779, 0.136, 9.648], [0.291, 10.341, 8.128], [3.583, 8.041, 6.011], [9.866, 8.601, 6.421], [5.073, 6.066, 6.575], [10.054, 2.414, 6.065], [10.055, 3.85, 11.95], [2.415, 5.82, 12.293], [4.91, 1.727, 9.582], [3.767, 2.355, 10.554], [5.875, 2.416, 5.784], [7.478, 7.368, 6.613], [3.532, 6.531, 6.615], [8.811, 2.454, 8.695], [5.535, 7.942, 11.322], [6.568, 6.095, 7.15], [8.813, 3.677, 9.687], [2.26, 10.195, 10.495], [3.838, 2.592, 12.232], [2.935, 6.519, 8.136], [3.552, 5.019, 10.092], [10.207, 0.818, 5.727], [3.209, 9.513, 6.599], [4.356, 4.118, 12.437], [1.055, 9.349, 11.236], [1.481, 7.835, 10.992], [2.369, 2.298, 12.711], [9.058, 1.161, 9.627], [2.65, 5.409, 5.802], [6.499, 6.269, 8.771], [6.338, 2.002, 10.303], [4.184, 0.282, 6.223], [2.167, 3.931, 6.342], [1.043, 5.51, 10.052], [8.343, 9.506, 8.24], [10.048, 2.59, 7.675], [7.707, 6.688, 9.786], [5.189, 1.791, 12.687], [9.527, 10.202, 9.137], [8.133, 5.655, 10.959], [0.786, 3.398, 5.639], [3.865, 5.421, 11.661], [1.421, 9.607, 14.318], [10.118, 9.562, 10.488], [4.244, 8.309, 10.402], [1.084, 6.359, 11.533], [2.064, 4.099, 7.977], [3.579, 9.585, 9.709], [2.954, 9.125, 14.253], [1.741, 9.798, 6.003], [8.654, 4.129, 11.265], [8.673, 8.107, 7.445], [3.147, 9.31, 8.201], [8.792, 6.756, 15.301], [5.741, 9.006, 12.5], [6.938, 9.737, 13.359], [3.262, 2.797, 5.938], [2.335, 5.307, 9.048], [6.988, 7.917, 10.569], [7.413, 0.61, 12.531], [6.636, 1.907, 11.932], [8.292, 8.829, 13.409], [0.245, 10.005, 6.537], [4.019, 2.723, 24.47], [8.902, 1.681, 16.41], [4.785, 8.5, 19.099], [1.578, 2.722, 24.531], [7.729, 0.954, 20.491], [2.727, 4.472, 24.105], [9.227, 7.972, 22.516], [8.06, 5.731, 17.153], [0.138, 6.221, 23.006], [9.268, 9.727, 24.467], [5.697, 9.921, 20.958], [0.866, 0.97, 18.169], [0.85, 8.26, 18.932], [0.414, 8.394, 14.849], [6.306, 1.107, 19.13], [9.267, 2.726, 24.469], [6.826, 2.724, 24.524], [2.726, 0.972, 24.104], [6.507, 0.974, 22.706], [5.428, 6.21, 20.902], [7.973, 4.473, 24.098], [6.427, 4.525, 20.182], [1.577, 9.72, 24.529], [0.14, 2.724, 23.0], [9.23, 0.98, 22.513], [0.735, 0.828, 20.166], [4.495, 1.011, 20.134], [6.669, 6.936, 18.414], [0.268, 4.272, 18.86], [8.008, 5.964, 20.528], [2.726, 7.97, 24.106], [2.667, 10.396, 20.068], [9.411, 4.439, 20.347], [5.388, 6.224, 22.996], [6.502, 4.474, 22.707], [7.974, 7.973, 24.098], [2.892, 9.644, 17.122], [2.482, 1.289, 16.924], [3.979, 0.974, 22.519], [10.36, 6.558, 12.559], [6.826, 6.224, 24.522], [4.02, 9.726, 24.476], [9.718, 7.782, 20.084], [3.978, 7.978, 22.519], [2.828, 8.648, 18.809], [7.976, 0.974, 24.096], [1.255, 0.973, 22.715], [0.142, 9.721, 23.0], [10.468, 9.678, 20.91], [10.047, 2.808, 17.572], [0.357, 2.688, 20.919], [5.389, 2.724, 22.997], [1.17, 0.393, 15.239], [0.12, 6.113, 20.878], [9.258, 1.196, 19.298], [1.253, 4.474, 22.719], [1.579, 6.221, 24.537], [4.022, 6.224, 24.473], [6.186, 5.356, 16.474], [6.827, 9.724, 24.524], [5.1, 4.641, 18.717], [1.308, 2.908, 16.49], [9.224, 4.48, 22.514], [3.975, 4.478, 22.516], [9.268, 6.223, 24.478], [5.109, 2.806, 20.88], [1.255, 7.968, 22.718], [4.4, 9.504, 15.556], [5.388, 9.725, 23.001], [6.309, 7.985, 20.221], [7.822, 2.96, 20.807], [6.504, 7.975, 22.707], [6.287, 9.956, 14.803], [9.345, 9.837, 17.141], [7.987, 4.207, 18.616], [5.094, 6.425, 17.61], [10.433, 2.581, 14.258], [4.203, 1.01, 15.901], [9.28, 6.997, 18.189], [0.956, 6.16, 16.951], [3.588, 1.898, 18.53], [0.881, 9.856, 12.749], [9.444, 4.406, 16.409], [8.049, 9.05, 19.936], [6.094, 2.594, 16.975], [3.158, 6.616, 18.238], [1.131, 2.465, 10.441], [4.817, 7.738, 16.315], [9.493, 7.561, 13.948], [2.793, 4.596, 20.118]]}, "structure_after_r2SCAN": {"cell_angstrom": [10.5, 10.5, 30.0], "elements": "O O O O O Si Si O O O O O O O Si O O Si O O O Si Si Si Si O O Si O O O Si O Si O O O O O O O Si O O O Si O Si O O Si Si O O Si O Si O O Si Si O O O Si O Si O O Si O Si O O O O Hf Hf O Hf Hf O O O O O O O O Hf O O Hf Hf O Hf O Hf Hf O O O Hf O Hf Hf O Hf O Hf O O O O Hf O Hf Hf O Hf O Hf O Hf O O O O O O O O O O O O O O O Hf Hf Hf O O O Ba O Ti Ba O O Ba O O O O Ba O Ba O Ti Ba", "tags": "000100001100000111100001011101001111100100100110101111101101001110011110211212212211111222212122211111211222112122121222111211122212112221212112111111111111111111", "positions_angstrom": [[8.595, 2.858, 5.463], [7.49, 2.323, 7.773], [4.572, 2.184, 8.058], [5.125, 6.488, 11.812], [8.938, 7.068, 8.714], [7.246, 3.088, 6.364], [4.482, 1.883, 6.468], [7.182, 4.684, 6.647], [7.567, 3.288, 12.073], [4.813, 0.152, 9.618], [0.291, 10.341, 8.128], [3.583, 8.041, 6.011], [9.866, 8.601, 6.421], [5.073, 6.066, 6.575], [10.054, 2.414, 6.065], [10.094, 3.878, 11.868], [2.463, 5.88, 12.252], [4.938, 1.744, 9.576], [3.812, 2.382, 10.542], [5.875, 2.416, 5.784], [7.478, 7.368, 6.613], [3.532, 6.531, 6.615], [8.811, 2.454, 8.695], [5.576, 7.975, 11.353], [6.568, 6.095, 7.15], [8.795, 3.704, 9.647], [2.279, 10.231, 10.443], [3.9, 2.602, 12.228], [2.935, 6.519, 8.136], [3.566, 5.029, 10.078], [10.207, 0.818, 5.727], [3.209, 9.513, 6.599], [4.385, 4.138, 12.429], [1.09, 9.347, 11.169], [1.549, 7.85, 10.865], [2.427, 2.298, 12.676], [9.068, 1.164, 9.621], [2.65, 5.409, 5.802], [6.499, 6.269, 8.771], [6.382, 2.038, 10.236], [4.184, 0.282, 6.223], [2.167, 3.931, 6.342], [1.049, 5.518, 10.018], [8.343, 9.506, 8.24], [10.048, 2.59, 7.675], [7.705, 6.707, 9.788], [5.268, 1.807, 12.624], [9.527, 10.202, 9.137], [8.132, 5.678, 10.944], [0.786, 3.398, 5.639], [3.909, 5.441, 11.645], [1.596, 9.604, 14.191], [10.132, 9.534, 10.454], [4.286, 8.361, 10.436], [1.141, 6.396, 11.464], [2.064, 4.099, 7.977], [3.609, 9.606, 9.705], [3.119, 9.133, 13.965], [1.741, 9.798, 6.003], [8.678, 4.162, 11.233], [8.673, 8.107, 7.445], [3.147, 9.31, 8.201], [8.924, 6.779, 15.102], [5.85, 9.016, 12.541], [7.128, 9.789, 13.281], [3.262, 2.797, 5.938], [2.335, 5.307, 9.048], [6.998, 7.954, 10.537], [7.507, 0.626, 12.355], [6.699, 1.932, 11.862], [8.476, 8.9, 13.24], [0.245, 10.005, 6.537], [4.441, 2.666, 24.163], [9.12, 1.643, 16.204], [5.104, 8.447, 18.848], [2.0, 2.665, 24.224], [8.03, 0.935, 20.246], [3.149, 4.415, 23.798], [9.649, 7.914, 22.209], [8.369, 5.666, 16.931], [0.56, 6.164, 22.699], [9.69, 9.67, 24.159], [6.126, 9.902, 20.641], [1.151, 0.974, 17.901], [1.227, 8.153, 18.637], [0.623, 8.374, 14.742], [6.668, 1.066, 18.796], [9.689, 2.669, 24.162], [7.248, 2.667, 24.216], [3.148, 0.914, 23.797], [6.929, 0.917, 22.398], [5.826, 6.156, 20.592], [8.395, 4.416, 23.79], [6.752, 4.451, 19.88], [1.999, 9.663, 24.222], [0.562, 2.666, 22.693], [9.652, 0.923, 22.206], [1.088, 0.778, 19.894], [4.854, 0.953, 19.805], [6.996, 6.916, 18.1], [0.555, 4.237, 18.559], [8.403, 5.942, 20.206], [3.148, 7.913, 23.799], [3.022, 10.352, 19.724], [9.755, 4.416, 20.091], [5.81, 6.167, 22.689], [6.924, 4.417, 22.399], [8.396, 7.916, 23.791], [3.225, 9.667, 16.822], [2.739, 1.335, 16.653], [4.401, 0.917, 22.212], [10.393, 6.585, 12.421], [7.248, 6.167, 24.215], [4.442, 9.669, 24.169], [10.1, 7.706, 19.811], [4.4, 7.921, 22.212], [3.168, 8.6, 18.48], [8.398, 0.917, 23.789], [1.677, 0.916, 22.408], [0.564, 9.664, 22.692], [10.856, 9.601, 20.596], [10.282, 2.723, 17.403], [0.763, 2.652, 20.607], [5.811, 2.666, 22.69], [1.376, 0.4, 15.076], [0.532, 6.047, 20.575], [9.584, 1.144, 19.057], [1.675, 4.417, 22.412], [2.001, 6.164, 24.23], [4.444, 6.167, 24.166], [6.48, 5.34, 16.164], [7.249, 9.667, 24.217], [5.442, 4.602, 18.422], [1.543, 2.921, 16.239], [9.646, 4.422, 22.207], [4.397, 4.42, 22.209], [9.69, 6.166, 24.17], [5.504, 2.733, 20.555], [1.677, 7.911, 22.41], [4.602, 9.536, 15.271], [5.81, 9.667, 22.693], [6.677, 7.938, 19.923], [8.182, 2.915, 20.544], [6.926, 7.918, 22.4], [6.581, 10.091, 14.737], [9.429, 9.765, 17.057], [8.3, 4.115, 18.339], [5.416, 6.42, 17.28], [10.492, 2.559, 14.195], [4.374, 1.061, 15.5], [9.631, 6.922, 17.886], [1.285, 6.01, 16.696], [3.935, 1.883, 18.216], [0.912, 9.856, 12.663], [9.707, 4.338, 16.114], [8.426, 8.96, 19.583], [6.315, 2.588, 16.678], [3.514, 6.572, 17.878], [1.156, 2.44, 10.507], [5.131, 7.792, 16.003], [9.662, 7.634, 13.84], [3.125, 4.562, 19.849]]}, "run_times": ["melt and quench of 2 cells with the learned potential PET-MAD, 64 runs (162 atoms): 2,388 to 5,431 s each on 4 vCPUs (AMD EPYC, Intel Xeon).", "r²SCAN relaxation, 127 runs (162 atoms): 102 to 823 s each on 16 vCPUs (AMD EPYC, Intel Xeon).", "HSE06 single point, 4 runs (162 atoms): 502 to 1,070 s each on 16 vCPUs (AMD EPYC, Intel Xeon)."]}